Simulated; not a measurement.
{"formula": "UNi2P2", "space_group": "I4/mmm", "property": "orbital make-up of the electronic states", "method": {"name": "r²SCAN, with Löwdin's projections of the states", "program": "our DFT code", "known_error": "In our tests on 61 crystals, our DFT code and VASP agreed within 0.05 eV on a centre and 1 point on a share nine times in ten, but another choice of orbitals often changes a share by 10 to 60% of itself, and typically moves a centre by 0.1 eV, or by 0.3 for an early metal's d and 0.7 for a metal's p."}, "notes": ["Our DFT code projects the states on free atoms' orbitals, made orthogonal by Löwdin's method, and our own script averages over energy, so counts and shares are approximate.", "A shell's centre is the mean energy of the middle 80% of its filled states, over all its element's atoms, and its marks are the means around their 10% and 90% points. Its count includes its share of the bonds, so a formally empty shell has one too.", "Energies are from the Fermi level, and states are counted down to −12 eV, or −17 for U 6d and P 3p. A shell may have gaps between its marks, so its centre is a mean and needn't be a level. Weight in a distant band can pull a mark far out, and the centre too.", "In reality the 5f states of U are much changed by spin–orbit coupling and by correlation, which are left out, so their figures are only a rough guide.", "Densities of states are of both spins, and are converged to about 5%, except beside narrow peaks and in dips. Those at the Fermi level are averaged over about 0.1 eV, so beside a steep edge they take in its tail.", "The rest of the states lies in shells that aren't named, such as most elements' outer s, or in no orbital, as between the atoms. Most metals' empty p shells aren't projected on, so their neighbours' counts and shares take in part of that weight.", "The d shell of U is wide enough to take in part of the neighbours' states, so its weight in the filled states and at the Fermi level can be too high.", "The remaining notes are on the crystal's structure and ground state.", "A real form can lie above another if it is made at high pressure or temperature. DFT can also misrank two forms, as r²SCAN puts rutile above anatase, and hcp Co above bcc.", "A partly filled 5f shell has several states in r²SCAN, and a calculation can end in one that is up to 0.1 eV per atom above the lowest, with another gap and another ranking of the magnetic orders. In our tests, r²SCAN's volumes for metals with moments on uranium ran from 4% too small to 7% too large.", "DFT can miss strong correlation in the 5f bands of uranium, so the real states at the Fermi level may be quite different.", "r²SCAN can give a metal moments that are too large, or that the real one lacks, and can choose the wrong order."], "caution": "The crystal's structure or ground state is in some doubt; see the notes after the results.", "structure": {"cell": {"a": 3.803, "c": 9.92}, "sites": [["U", "2a", 0, 0, 0], ["Ni", "4d", 0, 0.5, 0.25], ["P", "4e", 0, 0, 0.3733]], "relaxed_in": "r²SCAN", "starting_structure": "a calculated one from the Materials Project"}, "values": {"filled_shells": {"U 6d": {"electrons_per_atom": 2.9, "centre_eV": null, "lower_mark_eV": null, "upper_mark_eV": -0.8}, "U 5f": {"electrons_per_atom": 3.0, "centre_eV": -0.72, "lower_mark_eV": -3.1, "upper_mark_eV": -0.3}, "Ni 3d": {"electrons_per_atom": 8.9, "centre_eV": -2.48, "lower_mark_eV": -4.6, "upper_mark_eV": -0.8}, "P 3p": {"electrons_per_atom": 3.5, "centre_eV": -4.97, "lower_mark_eV": -7.1, "upper_mark_eV": -1.7}}, "states_at_the_fermi_level_per_eV_per_atom": 0.48, "mean_states_per_eV_per_atom_in_ranges_from_the_fermi_level": {"−1.5 to 0 eV": 1.06, "−0.3 to 0 eV": 0.55, "0 to 0.3 eV": 0.47, "0 to 1.5 eV": 0.89}, "shares_at_the_fermi_level_percent": {"U 5f": 34, "Ni 3d": 30, "P 3p": 17, "U 6d": 13, "the rest": 5}, "states_at_the_fermi_level_per_eV_per_atom_of_its_element": {"U 6d": 0.3, "U 5f": 0.82, "Ni 3d": 0.36, "P 3p": 0.21}}, "ground_state": {"method": "r²SCAN", "program": "our DFT code", "energy_above_hull_meV_per_atom": 60, "magnetic_order": "antiferromagnetic"}, "notes_on_the_results": {"notes": ["Part of U 6d lies far down, among the s bands, which pull its lower mark down to −11.4 eV, and can pull its centre too, which comes out at −4.18 eV, so neither is given as a value.", "Within 1.5 eV of the Fermi level the density of states, per eV and atom and averaged over about 0.1 eV, is highest (1.77) at −0.65 eV. It stays above half of that from −1.03 to −0.28 eV. Within 1.5 eV of the Fermi level it is lowest (0.46) at +0.20 eV.", "The remaining notes are on the crystal's structure and ground state.", "The crystal lies 60 meV per atom above another structure of this formula, one built by analogy with a form of ThNi₂P₂, in space group Pnma.", "The ground state's moments on uranium are the spins alone, without the orbital moments that spin–orbit coupling brings. The real moments on uranium, and their order, may be quite different, and in many such metals they vanish.", "In its magnetic order, a distortion strains the crystal by up to 0.5%, which is averaged out in the structure that is given."]}, "run_times": {"this_property": ["Our DFT code, r²SCAN single point with density of states (10 atoms, 500 k-points, 3,249-point k-mesh for the density of states, spin-polarised): 87 s on 16 vCPUs (AMD EPYC)."]}}